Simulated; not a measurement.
{"material": "amorphous Ga₀.₉Y₀.₁O₁.₅ on monolayer WSe₂", "family": "amorphous insulators on monolayer channels", "design": {"channel": "WSe2", "host": "Ga", "guest": "Y", "share": 0.1, "nitrogen": 0}, "what": "one periodic stack of amorphous Ga₀.₉Y₀.₁O₁.₅ and monolayer WSe₂, with two interfaces", "formula": "Ga52W12Y6H8O91Se24", "method": "A stack is periodic, with one perfect trigonal prismatic sheet of 12 formula units between the two faces of a film of the insulator. The film was melted and quenched alone by the learned potential PET-MAD, with every mass set to 25 u, and four hydrogens on each face, which extra anions balance (two H₂O in an oxide). Restraints kept it within 21 Å, the anions apart, and each hydrogen on an anion near its face. That potential, with D3's dispersion, laid the sheet on the film and set the stack's height. Then r²SCAN+rVV10 relaxed its atoms for up to about eight steps at Γ, and r²SCAN at one other k-point lined up the sheet and the film's middle by the potentials at their atoms. The insulator's edges are medians over 6 cells of the glass alone, which PET-MAD quenched and r²SCAN relaxed. They are from PBE0 with 1/ε∞ of exact exchange, in one snapshot of PET-MAD's zero-point and 300 K vibrations. The sheet is cut from the 2H crystal, as r²SCAN+rVV10 relaxes that. Its edges are the free sheet's in HSE06, each moved as spin–orbit coupling moves r²SCAN's. The code is our DFT code, but for the crystal, the spin–orbit shifts and the glass's ε∞, which are VASP's.", "check_against_measurements": {"summary": "This method failed its check, against 20 barriers for holes by photoemission on MoS₂ and WS₂ of one or more layers. A change of insulator was 1.31 eV off (root mean square), where 0.5 was allowed and predicting no change gives 1.28. The values were 1.0 eV off, and the worst, one each of TiO₂ and ZnO, 2.5 eV. Three changes of channel on silica were 0.95 eV off, against 0.57. Six conduction edges by internal photoemission were from 0.4 eV too low to 1.4 eV too high. These figures are from before hydrogen was tethered to the anions in the melt. The channel's gap, which the barrier for electrons subtracts, is unchecked, as are the density, the permittivity and the bonds.", "properties": {}}, "caveats": ["The barriers rest on the dipoles of the film's faces, which the potential and the assumed amount of hydrogen set, and the standard errors leave that out. The potential feels no long-range field, and nothing keeps a film unpolarised. So a stack's barriers are for the film's middle, between faces whose own can differ by 2 eV. An insulator that is grown on a sheet may meet it quite differently, and its screening of the sheet's gap isn't included.", "A stack has a gap if r²SCAN gives it over 0.3 eV at its one k-point. The others are averaged in, and the mean is unsound if they are the majority.", "By our own rule, a cell is partly crystallised if its cations' strongest Bragg peak is over half a perfect crystal's. Glassy ones have 0.15 to 0.4 of it, and some lie between.", "The hybrid's gaps of these glasses can miss those of real films by about 2 eV either way. Silica's is 9.9 eV against a measured 8.9 (Afanas'ev and Stesmans, 2000).", "The quick quench leaves defects in some films, such as molecules of water, or silicon with under four anions."], "this_stack": {"electron_barrier_ev": -0.388, "hole_barrier_ev": 3.498, "r2scan_gap_at_one_k_point_ev": 1.561}, "mean_of_all_stacks": {"electron_barrier_ev": -0.143, "hole_barrier_ev": 3.255, "percent_with_a_gap": 100.0}, "partly_crystallised": false, "strongest_bragg_peak_of_the_cations": 0.179, "closest_pair_across_without_hydrogen": {"atoms": "Se–O", "angstrom": 2.95}, "hydrogens_on_no_anion": 0, "quench_ps": 15.3, "structure_from_learned_potential": {"lattice_angstrom": [[11.424, 0.0, 0.0], [-5.712, 9.894, 0.0], [0.0, 0.0, 25.177]], "sites_fractional": [["W", 0.1445, 0.6546, 0.0611], ["Se", 0.8125, 0.3217, 0.9954], ["Se", 0.8091, 0.3192, 0.1244], ["W", 0.3092, 0.9858, 0.0612], ["Se", 0.9785, 0.6546, 0.9945], ["Se", 0.9773, 0.6544, 0.1271], ["W", 0.1449, 0.1547, 0.061], ["Se", 0.8118, 0.8207, 0.994], ["Se", 0.8116, 0.8221, 0.1263], ["W", 0.3119, 0.4886, 0.0616], ["Se", 0.9794, 0.1549, 0.9943], ["Se", 0.9774, 0.1542, 0.1267], ["W", 0.4784, 0.8214, 0.0607], ["Se", 0.1459, 0.4883, 0.995], ["Se", 0.144, 0.4878, 0.1271], ["W", 0.4774, 0.3218, 0.0612], ["Se", 0.1446, 0.988, 0.9947], ["Se", 0.1437, 0.9876, 0.1272], ["W", 0.6453, 0.6555, 0.0609], ["Se", 0.3115, 0.3224, 0.9955], ["Se", 0.3113, 0.3213, 0.1275], ["W", 0.8113, 0.9875, 0.0601], ["Se", 0.478, 0.6542, 0.9948], ["Se", 0.4794, 0.6559, 0.1273], ["W", 0.6425, 0.1517, 0.06], ["Se", 0.311, 0.8206, 0.9947], ["Se", 0.3118, 0.8208, 0.1272], ["W", 0.8112, 0.4895, 0.0606], ["Se", 0.4741, 0.1526, 0.9955], ["Se", 0.4773, 0.1534, 0.1263], ["W", 0.9778, 0.8211, 0.0607], ["Se", 0.6442, 0.4884, 0.9951], ["Se", 0.6448, 0.4883, 0.1272], ["W", 0.9797, 0.3211, 0.0606], ["Se", 0.6443, 0.9869, 0.9938], ["Se", 0.6454, 0.988, 0.1266], ["Ga", 0.7204, 0.5851, 0.4873], ["O", 0.9736, 0.6986, 0.7621], ["Ga", 0.4103, 0.881, 0.4724], ["O", 0.5378, 0.9278, 0.4178], ["Ga", 0.3467, 0.738, 0.5669], ["Ga", 0.9668, 0.5588, 0.5684], ["Ga", 0.9308, 0.3928, 0.7629], ["O", 0.722, 0.0407, 0.2774], ["O", 0.0823, 0.4935, 0.8037], ["Ga", 0.6353, 0.4572, 0.6768], ["O", 0.8991, 0.2883, 0.4486], ["Ga", 0.2984, 0.0003, 0.5775], ["O", 0.9627, 0.0947, 0.6351], ["O", 0.5539, 0.2484, 0.2495], ["Y", 0.4078, 0.3285, 0.5791], ["Ga", 0.7989, 0.8436, 0.8134], ["Ga", 0.9195, 0.1713, 0.838], ["O", 0.6244, 0.7547, 0.4591], ["Y", 0.8859, 0.878, 0.4092], ["O", 0.1257, 0.4992, 0.4182], ["O", 0.8328, 0.0294, 0.4428], ["O", 0.4341, 0.7099, 0.325], ["Y", 0.1945, 0.0249, 0.3398], ["O", 0.8516, 0.9872, 0.8633], ["O", 0.5242, 0.4811, 0.4976], ["O", 0.7114, 0.8328, 0.3546], ["Ga", 0.7834, 0.9293, 0.2922], ["O", 0.1958, 0.6935, 0.7156], ["O", 0.157, 0.3582, 0.2389], ["O", 0.6914, 0.4054, 0.4759], ["O", 0.8122, 0.8249, 0.2439], ["O", 0.3755, 0.0127, 0.4462], ["Ga", 0.2124, 0.0349, 0.4637], ["O", 0.8871, 0.3799, 0.2402], ["O", 0.8023, 0.3971, 0.5751], ["O", 0.773, 0.9969, 0.7044], ["O", 0.3968, 0.0177, 0.7072], ["Ga", 0.9921, 0.6748, 0.6852], ["Ga", 0.9565, 0.1058, 0.7231], ["O", 0.6846, 0.1634, 0.5012], ["Y", 0.7156, 0.2196, 0.2937], ["O", 0.0059, 0.3707, 0.6224], ["Ga", 0.9128, 0.0644, 0.5086], ["O", 0.3207, 0.8431, 0.8113], ["O", 0.9413, 0.8586, 0.6072], ["Ga", 0.0917, 0.3892, 0.4805], ["O", 0.3356, 0.5909, 0.8039], ["O", 0.7506, 0.7169, 0.5383], ["Ga", 0.8022, 0.5699, 0.7876], ["Ga", 0.3345, 0.841, 0.6799], ["O", 0.3207, 0.3422, 0.7749], ["O", 0.6389, 0.3049, 0.8916], ["O", 0.6691, 0.3889, 0.3325], ["O", 0.1316, 0.143, 0.7077], ["O", 0.2169, 0.7438, 0.3743], ["O", 0.5248, 0.4691, 0.8643], ["O", 0.2677, 0.7265, 0.5004], ["Y", 0.5164, 0.5702, 0.7864], ["O", 0.5933, 0.5098, 0.6123], ["O", 0.0302, 0.2375, 0.53], ["Ga", 0.7499, 0.6904, 0.6124], ["Ga", 0.2292, 0.6625, 0.7848], ["O", 0.9408, 0.4656, 0.6975], ["Ga", 0.2771, 0.3248, 0.4061], ["O", 0.9935, 0.9654, 0.4934], ["O", 0.3957, 0.6381, 0.4172], ["O", 0.5017, 0.2066, 0.8097], ["O", 0.138, 0.5696, 0.3009], ["O", 0.7761, 0.6511, 0.4193], ["Ga", 0.6382, 0.798, 0.5296], ["Ga", 0.7354, 0.1118, 0.4359], ["O", 0.9686, 0.9573, 0.327], ["Ga", 0.9422, 0.8144, 0.2794], ["O", 0.5828, 0.0462, 0.7871], ["O", 0.6326, 0.8038, 0.7879], ["O", 0.9443, 0.9537, 0.7705], ["O", 0.1799, 0.9129, 0.5229], ["O", 0.4852, 0.8266, 0.6988], ["O", 0.8187, 0.6138, 0.6593], ["O", 0.4349, 0.2983, 0.6722], ["Ga", 0.2928, 0.3431, 0.6949], ["O", 0.6694, 0.3061, 0.6771], ["Ga", 0.4783, 0.677, 0.6604], ["Ga", 0.0668, 0.894, 0.7583], ["O", 0.4724, 0.4575, 0.2785], ["O", 0.6525, 0.5139, 0.7459], ["Ga", 0.5019, 0.323, 0.4616], ["Ga", 0.811, 0.3506, 0.5009], ["O", 0.9153, 0.5231, 0.4018], ["Ga", 0.2628, 0.5961, 0.3629], ["O", 0.5042, 0.9116, 0.5376], ["Ga", 0.7845, 0.5409, 0.3667], ["Ga", 0.0796, 0.0081, 0.6482], ["Ga", 0.2818, 0.3665, 0.2842], ["O", 0.9087, 0.2158, 0.7646], ["O", 0.4569, 0.6622, 0.544], ["O", 0.1794, 0.1396, 0.4129], ["O", 0.2627, 0.401, 0.4731], ["O", 0.093, 0.8799, 0.4164], ["O", 0.1031, 0.2452, 0.8302], ["O", 0.6523, 0.7849, 0.6289], ["Ga", 0.4912, 0.1725, 0.6673], ["Ga", 0.5559, 0.7788, 0.3906], ["O", 0.1669, 0.4113, 0.7138], ["Ga", 0.958, 0.3941, 0.3869], ["Ga", 0.0427, 0.3986, 0.2717], ["O", 0.3197, 0.866, 0.6093], ["Ga", 0.2285, 0.182, 0.8166], ["O", 0.361, 0.1984, 0.5035], ["O", 0.9114, 0.6596, 0.3169], ["O", 0.4474, 0.5361, 0.7013], ["O", 0.7651, 0.9704, 0.5534], ["Ga", 0.6757, 0.2246, 0.8276], ["O", 0.2463, 0.414, 0.351], ["Ga", 0.1314, 0.5224, 0.6656], ["O", 0.31, 0.635, 0.6299], ["Ga", 0.4753, 0.2884, 0.8711], ["O", 0.7957, 0.1991, 0.868], ["O", 0.936, 0.6642, 0.5188], ["Ga", 0.8215, 0.3225, 0.6399], ["O", 0.7212, 0.1271, 0.6214], ["O", 0.0128, 0.4851, 0.5116], ["O", 0.7646, 0.6762, 0.8328], ["Y", 0.0892, 0.6859, 0.4478], ["Ga", 0.4324, 0.5743, 0.4778], ["O", 0.2226, 0.021, 0.7919], ["O", 0.2298, 0.0981, 0.6065], ["Ga", 0.4871, 0.3003, 0.3126], ["O", 0.6726, 0.1743, 0.3834], ["Ga", 0.4009, 0.0333, 0.7824], ["Ga", 0.1947, 0.4107, 0.7886], ["O", 0.0964, 0.8742, 0.688], ["O", 0.2499, 0.3469, 0.6191], ["Ga", 0.7686, 0.987, 0.6294], ["O", 0.7949, 0.402, 0.7983], ["O", 0.0721, 0.6398, 0.6248], ["O", 0.296, 0.2169, 0.2979], ["Ga", 0.0978, 0.7032, 0.3175], ["O", 0.4485, 0.3425, 0.3954], ["Ga", 0.621, 0.9337, 0.7476], ["O", 0.1243, 0.8539, 0.2783], ["O", 0.4188, 0.0958, 0.3333], ["O", 0.4831, 0.1387, 0.592], ["Ga", 0.6058, 0.0856, 0.5642], ["O", 0.9288, 0.2987, 0.3278], ["Ga", 0.9892, 0.8409, 0.5402], ["Ga", 0.4888, 0.0546, 0.3874], ["O", 0.2988, 0.1923, 0.8824], ["Ga", 0.0717, 0.2624, 0.6021], ["H", 0.4373, 0.77, 0.2975], ["H", 0.5212, 0.5505, 0.2899], ["H", 0.8875, 0.421, 0.2069], ["H", 0.4776, 0.1745, 0.2323], ["H", 0.3936, 0.8482, 0.8326], ["H", 0.6182, 0.5294, 0.8745], ["H", 0.781, 0.9751, 0.8878], ["H", 0.668, 0.2853, 0.9247]]}, "structure_after_r2scan": {"lattice_angstrom": [[11.424, 0.0, 0.0], [-5.712, 9.894, 0.0], [0.0, 0.0, 25.177]], "sites_fractional": [["W", 0.0792, 0.6074, 0.0645], ["Se", 0.7481, 0.2748, 0.0009], ["Se", 0.7444, 0.272, 0.1308], ["W", 0.2447, 0.9406, 0.0644], ["Se", 0.9118, 0.6073, 0.9986], ["Se", 0.9131, 0.6087, 0.1313], ["W", 0.0795, 0.1074, 0.0649], ["Se", 0.7458, 0.7747, 0.9977], ["Se", 0.7437, 0.7733, 0.1304], ["W", 0.2466, 0.4407, 0.0647], ["Se", 0.9136, 0.1083, 0.9986], ["Se", 0.9125, 0.1064, 0.1317], ["W", 0.4127, 0.774, 0.0641], ["Se", 0.0797, 0.4405, 0.9983], ["Se", 0.0815, 0.442, 0.1307], ["W", 0.412, 0.2737, 0.0647], ["Se", 0.0783, 0.9409, 0.9981], ["Se", 0.0785, 0.9403, 0.1313], ["W", 0.5785, 0.6075, 0.064], ["Se", 0.2456, 0.274, 0.9983], ["Se", 0.2464, 0.2742, 0.1314], ["W", 0.7456, 0.941, 0.0644], ["Se", 0.4117, 0.6068, 0.9977], ["Se", 0.4131, 0.6079, 0.1309], ["W", 0.5772, 0.1059, 0.0647], ["Se", 0.2454, 0.7741, 0.9981], ["Se", 0.2462, 0.7743, 0.1307], ["W", 0.7455, 0.4415, 0.0655], ["Se", 0.4113, 0.107, 0.9982], ["Se", 0.4108, 0.1065, 0.131], ["W", 0.9118, 0.7747, 0.0646], ["Se", 0.5796, 0.4402, 0.9985], ["Se", 0.5782, 0.4416, 0.1312], ["W", 0.9145, 0.2741, 0.0654], ["Se", 0.5792, 0.9413, 0.9978], ["Se", 0.5787, 0.94, 0.1309], ["Ga", 0.7321, 0.5986, 0.4841], ["O", 0.9852, 0.7062, 0.7615], ["Ga", 0.4259, 0.8919, 0.4707], ["O", 0.5563, 0.9406, 0.4173], ["Ga", 0.3634, 0.7526, 0.5657], ["Ga", 0.981, 0.5713, 0.5679], ["Ga", 0.9395, 0.4013, 0.7637], ["O", 0.7454, 0.055, 0.2749], ["O", 0.0945, 0.5029, 0.8025], ["Ga", 0.6486, 0.4675, 0.6761], ["O", 0.9143, 0.3052, 0.447], ["Ga", 0.3152, 0.0127, 0.5758], ["O", 0.9751, 0.1037, 0.6349], ["O", 0.5705, 0.2561, 0.2475], ["Y", 0.421, 0.336, 0.5789], ["Ga", 0.8111, 0.8521, 0.8127], ["Ga", 0.9333, 0.1814, 0.8359], ["O", 0.6715, 0.7893, 0.4547], ["Y", 0.8985, 0.8899, 0.4082], ["O", 0.144, 0.5118, 0.4184], ["O", 0.8612, 0.0556, 0.4392], ["O", 0.4523, 0.7224, 0.3275], ["Y", 0.2115, 0.0392, 0.3389], ["O", 0.8656, 0.9982, 0.861], ["O", 0.5368, 0.4935, 0.4963], ["O", 0.7297, 0.8455, 0.3509], ["Ga", 0.8087, 0.945, 0.2896], ["O", 0.2106, 0.7024, 0.7149], ["O", 0.1809, 0.38, 0.2396], ["O", 0.7065, 0.4194, 0.4757], ["O", 0.8393, 0.8419, 0.241], ["O", 0.3908, 0.0234, 0.4441], ["Ga", 0.2297, 0.0445, 0.462], ["O", 0.9051, 0.391, 0.2355], ["O", 0.8176, 0.4082, 0.5746], ["O", 0.7837, 0.0063, 0.7034], ["O", 0.4086, 0.0265, 0.7062], ["Ga", 0.0034, 0.682, 0.6849], ["Ga", 0.9681, 0.1146, 0.721], ["O", 0.7008, 0.1771, 0.4996], ["Y", 0.7352, 0.2307, 0.2909], ["O", 0.0195, 0.3796, 0.6232], ["Ga", 0.9262, 0.0752, 0.507], ["O", 0.3296, 0.8516, 0.8103], ["O", 0.9553, 0.8698, 0.6066], ["Ga", 0.1011, 0.3976, 0.4799], ["O", 0.3487, 0.5995, 0.8029], ["O", 0.7638, 0.7245, 0.5376], ["Ga", 0.8142, 0.5785, 0.788], ["Ga", 0.3463, 0.8507, 0.6789], ["O", 0.3342, 0.3526, 0.7731], ["O", 0.6085, 0.2474, 0.8936], ["O", 0.6871, 0.4002, 0.3306], ["O", 0.144, 0.1515, 0.707], ["O", 0.2382, 0.758, 0.3757], ["O", 0.545, 0.4722, 0.8616], ["O", 0.2833, 0.7381, 0.4993], ["Y", 0.5296, 0.5785, 0.7862], ["O", 0.6046, 0.5197, 0.6119], ["O", 0.0401, 0.2476, 0.53], ["Ga", 0.7623, 0.6997, 0.6114], ["Ga", 0.2425, 0.6713, 0.7842], ["O", 0.9528, 0.4751, 0.698], ["Ga", 0.2945, 0.3346, 0.405], ["O", 0.005, 0.9746, 0.4927], ["O", 0.42, 0.6551, 0.4205], ["O", 0.5127, 0.2186, 0.804], ["O", 0.1539, 0.5816, 0.3029], ["O", 0.7926, 0.6616, 0.4167], ["Ga", 0.6577, 0.8095, 0.5253], ["Ga", 0.7532, 0.1267, 0.4339], ["O", 0.9875, 0.9706, 0.3258], ["Ga", 0.9647, 0.8277, 0.2781], ["O", 0.593, 0.0527, 0.7869], ["O", 0.6449, 0.8111, 0.7867], ["O", 0.9538, 0.9598, 0.7681], ["O", 0.1953, 0.9258, 0.5219], ["O", 0.4974, 0.8368, 0.6976], ["O", 0.8323, 0.6228, 0.6574], ["O", 0.4485, 0.3084, 0.6721], ["Ga", 0.308, 0.3548, 0.6941], ["O", 0.6829, 0.3165, 0.676], ["Ga", 0.4926, 0.6875, 0.6598], ["Ga", 0.0771, 0.9005, 0.7576], ["O", 0.4937, 0.4702, 0.2774], ["O", 0.6683, 0.5271, 0.7446], ["Ga", 0.518, 0.3339, 0.4615], ["Ga", 0.8267, 0.3646, 0.4997], ["O", 0.9345, 0.5377, 0.4002], ["Ga", 0.2835, 0.6105, 0.365], ["O", 0.5159, 0.9266, 0.5369], ["Ga", 0.803, 0.5531, 0.3641], ["Ga", 0.0942, 0.0172, 0.6478], ["Ga", 0.3046, 0.3858, 0.2846], ["O", 0.9217, 0.2258, 0.7623], ["O", 0.4763, 0.6799, 0.5405], ["O", 0.1967, 0.1506, 0.4129], ["O", 0.2704, 0.4045, 0.4735], ["O", 0.108, 0.8908, 0.4154], ["O", 0.1154, 0.2543, 0.8274], ["O", 0.6668, 0.7953, 0.6287], ["Ga", 0.5047, 0.1827, 0.6672], ["Ga", 0.5793, 0.7927, 0.3907], ["O", 0.1825, 0.4228, 0.7125], ["Ga", 0.9784, 0.4102, 0.3848], ["Ga", 0.0604, 0.4153, 0.27], ["O", 0.3306, 0.8755, 0.6086], ["Ga", 0.2391, 0.1906, 0.8136], ["O", 0.3788, 0.2084, 0.5038], ["O", 0.9313, 0.6711, 0.3146], ["O", 0.4612, 0.5473, 0.701], ["O", 0.7781, 0.9809, 0.5519], ["Ga", 0.6825, 0.2258, 0.8269], ["O", 0.2698, 0.4317, 0.352], ["Ga", 0.1454, 0.5327, 0.6652], ["O", 0.3256, 0.645, 0.6276], ["Ga", 0.4833, 0.2897, 0.868], ["O", 0.8155, 0.2174, 0.8652], ["O", 0.9544, 0.6783, 0.5185], ["Ga", 0.8356, 0.3332, 0.6393], ["O", 0.7367, 0.1386, 0.62], ["O", 0.0282, 0.4975, 0.5117], ["O", 0.7784, 0.6861, 0.8328], ["Y", 0.1049, 0.6995, 0.4475], ["Ga", 0.4316, 0.5723, 0.4797], ["O", 0.2329, 0.0286, 0.7902], ["O", 0.2443, 0.107, 0.6062], ["Ga", 0.5055, 0.31, 0.3095], ["O", 0.6887, 0.1842, 0.3804], ["Ga", 0.4108, 0.0422, 0.781], ["Ga", 0.2072, 0.4205, 0.7874], ["O", 0.1081, 0.8813, 0.6875], ["O", 0.263, 0.3553, 0.6183], ["Ga", 0.7813, 0.9962, 0.6281], ["O", 0.8036, 0.4101, 0.8], ["O", 0.0853, 0.648, 0.6251], ["O", 0.3136, 0.2333, 0.2987], ["Ga", 0.1193, 0.7187, 0.3185], ["O", 0.4663, 0.3554, 0.3958], ["Ga", 0.6325, 0.9411, 0.7469], ["O", 0.147, 0.8687, 0.2791], ["O", 0.4345, 0.1089, 0.3325], ["O", 0.4982, 0.1502, 0.5919], ["Ga", 0.622, 0.1, 0.5627], ["O", 0.948, 0.3122, 0.3264], ["Ga", 0.0046, 0.8533, 0.5394], ["Ga", 0.5054, 0.0648, 0.3853], ["O", 0.3072, 0.2021, 0.8794], ["Ga", 0.0843, 0.2713, 0.6017], ["H", 0.4572, 0.7801, 0.2987], ["H", 0.5495, 0.5643, 0.2866], ["H", 0.9048, 0.4642, 0.216], ["H", 0.4959, 0.1821, 0.2294], ["H", 0.395, 0.8576, 0.8363], ["H", 0.6338, 0.5355, 0.8755], ["H", 0.8033, 0.9863, 0.8893], ["H", 0.6666, 0.277, 0.9246]]}, "definitions": "The barrier for holes is the channel's valence edge less the insulator's, and that for electrons is the insulator's conduction edge less the channel's. By our own rule, the glass's valence edge passes over one filled level for every 20 anions, which in oxides usually puts it 0.2 to 0.7 eV under the highest, and with nitrogen can put it further. Its conduction edge passes over up to as many empty levels that are spread over fewer than ten atoms.", "run_times": ["r²SCAN and HSE06 on the channel in our DFT code, 2 runs (3 to 12 atoms): 24 to 45 s each on 16 vCPUs (AMD EPYC, Intel Xeon).", "melt, quench and vibrations of the glass with PET-MAD, 6 runs (120 atoms): 2,027 to 2,249 s each on 4 vCPUs (AMD EPYC).", "r²SCAN relaxation of the glass in our DFT code, 6 runs (120 atoms): 120 to 262 s each on 16 vCPUs (AMD EPYC).", "levels of the glass in our DFT code, once with HSE06 and twice with dielectric-dependent PBE0, 6 runs (120 atoms): 415 to 576 s each on 16 vCPUs (AMD EPYC, Intel Xeon).", "melt and quench of the film with PET-MAD, 16 runs (157 atoms): 1,183 to 3,235 s each on 4 vCPUs (AMD EPYC, Intel Xeon).", "relaxation of the sheet on the film with PET-MAD and D3, 16 runs (193 atoms): 450 to 908 s each on 4 vCPUs (AMD EPYC).", "r²SCAN+rVV10 relaxation of the stack in our DFT code, 16 runs (193 atoms): 82 to 272 s each on 16 vCPUs (AMD EPYC, Intel Xeon)."]}